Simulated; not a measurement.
{"material": "amorphous Al₀.₆Si₀.₄O₁.₇ on InAlAs₂", "family": "amorphous insulators on silicon, germanium and other cubic channels", "design": {"channel": "InAlAs2", "host": "Al", "guest": "Si", "share": 0.4, "nitrogen": 0}, "what": "one cell of amorphous Al₀.₆Si₀.₄O₁.₇", "formula": "Al26O73Si17", "method": "Quenched from the melt with the learned potential PET-MAD, which also gave the vibrations, and relaxed with its cell in r²SCAN (our DFT code). The gap with vibrations is from one snapshot, so its difference from the gap at rest is noisy. A gap is at Γ. It passes over one filled level for every 20 anions, and up to as many empty ones that are spread over fewer than ten atoms. The optical permittivity is from r²SCAN in VASP.", "check_against_measurements": {"summary": "This method failed its check, against internal photoemission from one group on 12 channels and photoemission from seven groups on silicon. Between channels, a change in the insulator's conduction edge over the channel's valence edge was 0.68 eV off (root mean square), where 0.5 was allowed and predicting no change gives 0.70. A change of insulator was 0.69 eV off for electrons, against 0.64, and 0.87 for holes, against 0.92. Without silica, both were about twice as far off as predicting no change. Against internal photoemission, the conduction edges of insulators other than silica lay 0.5 eV too low on silicon, on average, and 0.5 eV too high on germanium. Barriers for holes were 0.7 eV too high on average, and Al₂O₃'s and HfO₂'s on silicon 0.9 to 2.3 eV too high. Nine of the alloy channels weren't compared, SiGe among them. The channel's gap, which the barrier for electrons subtracts, is unchecked, as are the density, the permittivity and the bonds.", "properties": {}}, "caveats": ["By our own rule, a cell is partly crystallised if its cations' strongest Bragg peak is over half a perfect crystal's. Glassy ones have 0.15 to 0.4 of it, and some lie between.", "The hybrid's gaps of these glasses can miss those of real films by about 2 eV either way. Silica's is 9.9 eV against a measured 8.9 (Afanas'ev and Stesmans, 2000)."], "quench_ps": 13.8, "partly_crystallised": false, "density_g_cm3": 2.478, "optical_permittivity_zz": 2.345, "gap_ev": {"r2scan": 5.022, "hse06": 6.112, "dielectric_dependent_pbe0": 8.668, "dielectric_dependent_pbe0_with_vibrations": 8.365}, "cations": {"Al": {"anions_around": 4.192, "median_bond_angstrom": 1.789}, "Si": {"anions_around": 4.0, "median_bond_angstrom": 1.618}}, "largest_force_left_ev_angstrom": 0.043, "structure_from_learned_potential": {"lattice_angstrom": [[11.64, 0.0, 0.0], [0.0, 11.64, 0.0], [0.0, 0.0, 11.64]], "sites_fractional": [["O", 0.2405, 0.813, 0.4198], ["O", 0.2096, 0.2966, 0.8443], ["O", 0.5197, 0.3534, 0.0443], ["O", 0.856, 0.1144, 0.0367], ["O", 0.6528, 0.9927, 0.0036], ["O", 0.8634, 0.0256, 0.2546], ["O", 0.9259, 0.8368, 0.4039], ["Si", 0.0253, 0.5041, 0.2946], ["O", 0.6821, 0.1396, 0.1733], ["O", 0.5658, 0.567, 0.4832], ["O", 0.6725, 0.7188, 0.9016], ["O", 0.0557, 0.8838, 0.2037], ["O", 0.6911, 0.3611, 0.8346], ["O", 0.2688, 0.4515, 0.6522], ["Al", 0.0509, 0.2963, 0.5635], ["O", 0.2354, 0.3743, 0.0957], ["Si", 0.1599, 0.5241, 0.607], ["Al", 0.1965, 0.413, 0.9619], ["O", 0.1494, 0.4565, 0.3145], ["O", 0.3179, 0.027, 0.5216], ["O", 0.9914, 0.243, 0.4242], ["Si", 0.2714, 0.1301, 0.5954], ["Si", 0.4993, 0.2532, 0.668], ["Al", 0.4017, 0.5989, 0.9344], ["Si", 0.3667, 0.9676, 0.1531], ["O", 0.7798, 0.6148, 0.1688], ["Al", 0.2429, 0.365, 0.2423], ["O", 0.0789, 0.4955, 0.9221], ["O", 0.4248, 0.8296, 0.1747], ["Al", 0.902, 0.6976, 0.4407], ["Al", 0.9553, 0.6181, 0.7159], ["Al", 0.3178, 0.3855, 0.7731], ["O", 0.8841, 0.2479, 0.2178], ["O", 0.7568, 0.4462, 0.5845], ["Si", 0.1161, 0.1694, 0.3828], ["O", 0.3139, 0.4843, 0.8901], ["Al", 0.3258, 0.9343, 0.4078], ["O", 0.0794, 0.0399, 0.3774], ["O", 0.5725, 0.1475, 0.7157], ["O", 0.5817, 0.4988, 0.26], ["Si", 0.7063, 0.1067, 0.6848], ["O", 0.9595, 0.3132, 0.9527], ["Al", 0.7823, 0.0207, 0.9373], ["O", 0.7577, 0.2858, 0.398], ["O", 0.0079, 0.6421, 0.3303], ["Al", 0.9755, 0.7906, 0.956], ["O", 0.47, 0.8669, 0.3964], ["O", 0.9902, 0.5048, 0.1595], ["O", 0.5315, 0.8803, 0.6922], ["Si", 0.5331, 0.8406, 0.2737], ["Al", 0.3349, 0.697, 0.1316], ["Al", 0.4799, 0.4456, 0.1516], ["Al", 0.7894, 0.7873, 0.8429], ["O", 0.673, 0.5841, 0.719], ["O", 0.0642, 0.4403, 0.5518], ["O", 0.2026, 0.6054, 0.5023], ["O", 0.7697, 0.069, 0.8005], ["Si", 0.5967, 0.6344, 0.8258], ["O", 0.1031, 0.8661, 0.9666], ["O", 0.4207, 0.5779, 0.0948], ["Al", 0.7153, 0.5977, 0.5516], ["Al", 0.2511, 0.8473, 0.9239], ["O", 0.7739, 0.6197, 0.4062], ["O", 0.368, 0.2238, 0.6289], ["O", 0.6451, 0.7622, 0.5411], ["O", 0.8558, 0.8851, 0.9416], ["Al", 0.7563, 0.446, 0.7363], ["Al", 0.4748, 0.507, 0.3719], ["O", 0.3911, 0.7327, 0.5714], ["O", 0.8774, 0.65, 0.5883], ["O", 0.1962, 0.2308, 0.2941], ["O", 0.8593, 0.5207, 0.9823], ["O", 0.6168, 0.9347, 0.2239], ["Si", 0.2949, 0.6979, 0.4686], ["O", 0.2716, 0.9484, 0.0531], ["Al", 0.5182, 0.7172, 0.4673], ["O", 0.467, 0.0533, 0.1144], ["Si", 0.6556, 0.8727, 0.6326], ["O", 0.3183, 0.7241, 0.9814], ["O", 0.9194, 0.4348, 0.352], ["Si", 0.8219, 0.1284, 0.1765], ["O", 0.5929, 0.7223, 0.3052], ["O", 0.3115, 0.9978, 0.2728], ["O", 0.5584, 0.3172, 0.5618], ["Si", 0.1239, 0.1911, 0.7877], ["O", 0.2049, 0.6936, 0.193], ["Si", 0.8919, 0.5833, 0.0999], ["O", 0.3917, 0.6401, 0.3804], ["O", 0.9022, 0.4783, 0.7769], ["Al", 0.1169, 0.9675, 0.0904], ["O", 0.4639, 0.6813, 0.8012], ["Al", 0.5635, 0.3787, 0.9057], ["O", 0.6904, 0.0015, 0.5906], ["O", 0.3887, 0.4128, 0.2796], ["O", 0.0725, 0.1048, 0.1071], ["O", 0.1008, 0.6079, 0.6989], ["O", 0.2065, 0.1045, 0.7141], ["Al", 0.6893, 0.6046, 0.2832], ["Al", 0.9727, 0.9487, 0.3213], ["Si", 0.881, 0.3027, 0.3459], ["Al", 0.7063, 0.3128, 0.534], ["O", 0.7698, 0.213, 0.624], ["Al", 0.9958, 0.1763, 0.0013], ["O", 0.0358, 0.2526, 0.7013], ["O", 0.464, 0.3369, 0.7822], ["Si", 0.9523, 0.4432, 0.9102], ["O", 0.7604, 0.8341, 0.7111], ["O", 0.2978, 0.8591, 0.7873], ["O", 0.5453, 0.5319, 0.9072], ["Si", 0.6058, 0.0342, 0.1238], ["Al", 0.0666, 0.7331, 0.2133], ["O", 0.9691, 0.7052, 0.0841], ["O", 0.1718, 0.2011, 0.5152], ["Al", 0.4105, 0.7996, 0.714], ["O", 0.0626, 0.1162, 0.8825], ["O", 0.9256, 0.7117, 0.8351]]}, "structure_after_r2scan": {"lattice_angstrom": [[11.609, 0.027, -0.128], [0.027, 11.73, -0.095], [-0.128, -0.095, 11.549]], "sites_fractional": [["O", 0.2401, 0.8151, 0.4212], ["O", 0.2125, 0.2969, 0.8425], ["O", 0.5223, 0.3554, 0.0432], ["O", 0.8533, 0.1143, 0.0342], ["O", 0.6523, 0.9872, 0.0054], ["O", 0.8653, 0.0261, 0.252], ["O", 0.9283, 0.8355, 0.3998], ["Si", 0.0244, 0.5034, 0.2954], ["O", 0.681, 0.1373, 0.1747], ["O", 0.5659, 0.5685, 0.485], ["O", 0.6731, 0.7222, 0.9023], ["O", 0.057, 0.8832, 0.2039], ["O", 0.6937, 0.3645, 0.8335], ["O", 0.2708, 0.453, 0.6505], ["Al", 0.0542, 0.3004, 0.5611], ["O", 0.2409, 0.3724, 0.0955], ["Si", 0.1615, 0.5269, 0.6074], ["Al", 0.2007, 0.4119, 0.9611], ["O", 0.1491, 0.4548, 0.3149], ["O", 0.3221, 0.0307, 0.5219], ["O", 0.9925, 0.2451, 0.4214], ["Si", 0.2725, 0.1332, 0.5947], ["Si", 0.5, 0.2567, 0.6678], ["Al", 0.4017, 0.5987, 0.9345], ["Si", 0.3666, 0.9664, 0.1536], ["O", 0.777, 0.6149, 0.1657], ["Al", 0.2432, 0.3637, 0.2432], ["O", 0.0796, 0.4915, 0.9252], ["O", 0.4235, 0.8293, 0.1745], ["Al", 0.9016, 0.6989, 0.4412], ["Al", 0.9572, 0.6153, 0.7176], ["Al", 0.3194, 0.3839, 0.7709], ["O", 0.8826, 0.248, 0.2154], ["O", 0.7552, 0.4456, 0.5838], ["Si", 0.1159, 0.1707, 0.3799], ["O", 0.315, 0.4834, 0.8894], ["Al", 0.3261, 0.9345, 0.4089], ["O", 0.0806, 0.0417, 0.3769], ["O", 0.5702, 0.1491, 0.7147], ["O", 0.5806, 0.4992, 0.2604], ["Si", 0.7028, 0.1059, 0.6838], ["O", 0.956, 0.3121, 0.953], ["Al", 0.7793, 0.0163, 0.9373], ["O", 0.7585, 0.2865, 0.3972], ["O", 0.0083, 0.6407, 0.3326], ["Al", 0.9744, 0.7883, 0.9597], ["O", 0.4703, 0.8661, 0.3983], ["O", 0.9876, 0.5033, 0.1592], ["O", 0.5354, 0.8767, 0.7], ["Si", 0.5331, 0.8401, 0.2752], ["Al", 0.3324, 0.6954, 0.1325], ["Al", 0.4768, 0.4444, 0.1516], ["Al", 0.7902, 0.785, 0.8418], ["O", 0.6742, 0.5858, 0.7207], ["O", 0.0649, 0.4434, 0.55], ["O", 0.2024, 0.6099, 0.5051], ["O", 0.7659, 0.0676, 0.8012], ["Si", 0.5966, 0.6353, 0.8276], ["O", 0.1018, 0.8629, 0.9667], ["O", 0.4186, 0.5769, 0.096], ["Al", 0.7164, 0.5972, 0.5499], ["Al", 0.2492, 0.845, 0.9239], ["O", 0.7734, 0.6213, 0.4047], ["O", 0.3656, 0.2302, 0.6317], ["O", 0.6455, 0.7625, 0.5414], ["O", 0.8561, 0.8836, 0.943], ["Al", 0.7561, 0.449, 0.7364], ["Al", 0.4751, 0.5083, 0.3723], ["O", 0.3928, 0.7351, 0.5725], ["O", 0.8786, 0.6496, 0.5886], ["O", 0.1952, 0.2307, 0.2918], ["O", 0.8584, 0.52, 0.9793], ["O", 0.6172, 0.9327, 0.2271], ["Si", 0.2943, 0.7, 0.4693], ["O", 0.2702, 0.9472, 0.0522], ["Al", 0.5175, 0.7174, 0.4675], ["O", 0.4666, 0.0502, 0.1157], ["Si", 0.6558, 0.872, 0.6345], ["O", 0.3159, 0.722, 0.9813], ["O", 0.9183, 0.4355, 0.3508], ["Si", 0.8215, 0.128, 0.1746], ["O", 0.5901, 0.7208, 0.3044], ["O", 0.3115, 0.9971, 0.2736], ["O", 0.5575, 0.3161, 0.5599], ["Si", 0.1248, 0.1928, 0.7853], ["O", 0.2035, 0.693, 0.1943], ["Si", 0.89, 0.5832, 0.0992], ["O", 0.3901, 0.6407, 0.3807], ["O", 0.9043, 0.4771, 0.775], ["Al", 0.1164, 0.9658, 0.0911], ["O", 0.4627, 0.6803, 0.8025], ["Al", 0.568, 0.3825, 0.9065], ["O", 0.6837, 0.9997, 0.5898], ["O", 0.3891, 0.4123, 0.2815], ["O", 0.0705, 0.102, 0.104], ["O", 0.1034, 0.6083, 0.7027], ["O", 0.2074, 0.106, 0.7117], ["Al", 0.6876, 0.6051, 0.2797], ["Al", 0.9738, 0.9486, 0.3205], ["Si", 0.8803, 0.3045, 0.344], ["Al", 0.7059, 0.3111, 0.5334], ["O", 0.7665, 0.2092, 0.6227], ["Al", 0.993, 0.1748, 0.9981], ["O", 0.0371, 0.2556, 0.6977], ["O", 0.4679, 0.3415, 0.7819], ["Si", 0.9524, 0.4407, 0.9103], ["O", 0.7654, 0.8371, 0.7107], ["O", 0.2982, 0.8586, 0.7887], ["O", 0.5482, 0.5348, 0.9098], ["Si", 0.6059, 0.03, 0.1261], ["Al", 0.0661, 0.7336, 0.2181], ["O", 0.967, 0.7039, 0.0872], ["O", 0.1739, 0.2044, 0.5133], ["Al", 0.4119, 0.7999, 0.7174], ["O", 0.0626, 0.1197, 0.8782], ["O", 0.925, 0.708, 0.8374]]}, "run_times": ["r²SCAN and HSE06 on the channel's crystal in our DFT code (8 atoms): 322 s on 16 vCPUs (Intel Xeon).", "melt, quench and vibrations of the glass with PET-MAD, 6 runs (116 atoms): 2,317 to 2,415 s each on 4 vCPUs (AMD EPYC).", "r²SCAN relaxation of the glass in our DFT code, 6 runs (116 atoms): 118 to 211 s each on 16 vCPUs (AMD EPYC, Intel Xeon).", "levels of the glass in our DFT code, once with HSE06 and twice with dielectric-dependent PBE0, 6 runs (116 atoms): 167 to 314 s each on 16 vCPUs (AMD EPYC, Intel Xeon).", "melt and quench of the insulator on the channel with PET-MAD, 10 runs (262 atoms): 750 to 1,568 s each on 16 vCPUs (AMD EPYC, Intel Xeon).", "r²SCAN relaxation of the stack in our DFT code, 10 runs (262 atoms): 195 to 377 s each on 16 vCPUs (AMD EPYC, Intel Xeon)."]}